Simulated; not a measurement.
{"material": "Ag(111) on ZrC(110) (rock salt structure)", "family": "metal films on conducting carbides and nitrides", "design": {"metal": "Ag(111)", "substrate": "ZrC(110)"}, "interface": "Ag(111) on ZrC(110) (rock salt structure)", "metal_structure": "fcc", "model": "A clean film on a clean face, at 0 K. It is strained to a common cell with at least six of its atoms to a layer, and never to a smaller one or a multiple of that, even where the two lattices match, so it usually meets the face at many different sites. The work of adhesion is the work to part them, or twice the metal's surface energy if that is less. The contact angle follows from it by the Young–Dupré equation.", "method": "r²SCAN+rVV10 with PAW at 450 eV, in the DFT code. The learned potential PET-MAD searched for the face's reconstruction and the film's placing, and DFT relaxed the lowest that it found, with the ceramic's lower half held and the film's outer layers rigid. There is no dipole correction. The ceramic's surface energy is that of the lowest reconstruction that PET-MAD found in short searches of the face's smallest cell and of larger ones, by r²SCAN+rVV10, with its own PAW datasets and a smooth cutoff centred on 390 eV. It was relaxed on the slab's top, and the underside's share was taken off, so that the value is for a slab with it on both faces. A longer search might lower it. Each material's crystal, the ceramic's surface energy, the metal's and an insulator's band edges were calculated once beforehand, and aren't among this design's timed runs. The crystals and edges are from the DFT code, and a surface energy whose method isn't given above is from the DFT code.", "check_against_measurements": {"summary": "The work of adhesion was compared with published wetting, mostly read at second hand (Samsonov 1980, Xiao 1996, Nicholas 1998, Frage 2002, and others). Nearly all is of liquid drops, whose works were divided by 0.78, the median ratio of the liquids' measured tensions to the calculated surface energies. Only six pairs on these crystals were scored, too few for a verdict. Changes between Ag, Cu, Co and Ni on TiN were 0.89 J/m² off, against 1.68 for predicting none. The one change of substrate was 2.7 J/m² off, against a single doubtful angle for Co on ZrN, so the least change is supported only for a change of metal. On TiN and TiC, Ag, Cu, Co and Sn came out 0.5 to 1.2 J/m² too high. Pairs that reacted in the laboratory or were disputed were left out, though some are allowed here, such as Co on TiC. The angle was not scored, and the height is unchecked. Those six are all on the rock salt structure. Two that were found later, Cu on Mo₂C and Ag on Ti₂SnC, were missed by 0.1 and 0.2 J/m². The second was calculated to wet fully, so its value is just twice silver's surface energy. The other structures are unchecked, as are films of Sb, Bi and compounds.", "properties": {"work of adhesion": {"bar": "missed, with an error in a change of 1.30 J/m² where at most 0.45 was allowed, on 4 independent changes where 8 were needed", "least_change_taken_as_resolved": "1.5 J/m²"}}}, "caution": "Some of these results are doubtful; see the notes after them.", "work_of_adhesion_J_per_m2": null, "work_to_part_J_per_m2": null, "work_to_part_before_sides_relax_J_per_m2": null, "work_to_part_by_PET_MAD_J_per_m2": null, "given_back_as_sides_relax_J_per_m2": null, "contact_angle_degrees": null, "metal_surface_energy_J_per_m2": 1.24, "ceramic_surface_energy_mean_of_both_faces_J_per_m2": 3.29, "first_layer_above_highest_ceramic_atom_angstrom": 2.31, "first_layer_to_nearest_ceramic_atom": {"Ag–Zr": {"least_angstrom": 2.83, "mean_angstrom": 3.05, "film_atoms": 16, "film_atoms_near_the_least": 11, "near_means_within_angstrom": 0.35}, "Ag–C": {"least_angstrom": 2.18, "mean_angstrom": 2.97, "film_atoms": 16, "film_atoms_near_the_least": 8, "near_means_within_angstrom": 0.35}}, "in_the_top_angstrom_of_a_cell_of_the_bare_face": "1 C and 1 Zr, for the reconstruction under the film", "area_angstrom2": 109.5, "film_principal_strains": [0.0097, -0.0578], "angle_as_laid_between_film_shortest_in_plane_bond_and_face_shortest_repeat_degrees": 6.2, "k_mesh": [5, 2, 1], "structure_relaxed_by_PET_MAD": {"cell_angstrom": [[3.326, 4.703, 0.0], [-16.628, 9.406, 0.0], [0.0, 0.0, 27.276]], "elements": ["Zr", "Zr", "Zr", "Zr", "Zr", "Zr", "Zr", "C", "C", "C", "C", "C", "C", "C", "Zr", "Zr", "Zr", "Zr", "Zr", "Zr", "Zr", "C", "C", "C", "C", "C", "C", "C", "Zr", "Zr", "Zr", "Zr", "Zr", "Zr", "Zr", "C", "C", "C", "C", "C", "C", "C", "Zr", "Zr", "Zr", "Zr", "Zr", "Zr", "Zr", "C", "C", "C", "C", "C", "C", "C", "Zr", "Zr", "Zr", "Zr", "Zr", "Zr", "Zr", "C", "C", "C", "C", "C", "C", "C", "Ag", "Ag", "Ag", "Ag", "Ag", "Ag", "Ag", "Ag", "Ag", "Ag", "Ag", "Ag", "Ag", "Ag", "Ag", "Ag", "Ag", "Ag", "Ag", "Ag", "Ag", "Ag", "Ag", "Ag", "Ag", "Ag", "Ag", "Ag", "Ag", "Ag", "Ag", "Ag", "Ag", "Ag", "Ag", "Ag", "Ag", "Ag", "Ag", "Ag", "Ag", "Ag", "Ag", "Ag", "Ag", "Ag", "Ag", "Ag", "Ag", "Ag", "Ag", "Ag", "Ag", "Ag", "Ag", "Ag", "Ag", "Ag", "Ag", "Ag", "Ag", "Ag", "Ag", "Ag"], "positions_angstrom": [[-11.637, 11.759, 5.546], [-11.637, 7.056, 5.546], [-4.986, 7.056, 5.546], [-8.311, 7.056, 5.546], [-1.66, 7.056, 5.546], [-14.962, 11.759, 5.546], [-1.66, 2.353, 5.546], [-11.64, 9.406, 5.5], [-8.315, 9.406, 5.5], [-4.989, 4.703, 5.5], [-4.989, 9.406, 5.5], [-1.664, 4.703, 5.5], [-14.966, 9.406, 5.5], [1.662, 4.703, 5.5], [-13.301, 9.407, 7.051], [-9.976, 9.407, 7.051], [-6.65, 4.704, 7.051], [-6.65, 9.407, 7.051], [-3.324, 4.704, 7.051], [-16.626, 9.407, 7.051], [0.001, 4.704, 7.051], [-13.301, 11.759, 7.003], [-9.975, 11.759, 7.003], [-6.65, 7.056, 7.003], [-9.975, 7.056, 7.003], [-3.324, 7.056, 7.003], [0.001, 2.353, 7.003], [-3.324, 2.353, 7.003], [-11.639, 11.758, 8.739], [-11.639, 7.054, 8.739], [-4.988, 7.054, 8.739], [-8.314, 7.054, 8.739], [-1.663, 7.054, 8.739], [1.663, 2.352, 8.739], [-1.663, 2.352, 8.739], [-11.639, 9.406, 8.739], [-8.314, 9.406, 8.739], [-4.988, 4.703, 8.739], [-8.314, 4.703, 8.739], [-1.663, 4.703, 8.739], [-14.965, 9.406, 8.739], [1.663, 4.703, 8.739], [-13.312, 9.416, 10.43], [-9.977, 9.406, 10.401], [-6.644, 4.694, 10.454], [-6.643, 9.396, 10.422], [-3.322, 4.697, 10.452], [-0.011, 0.006, 10.453], [-0.005, 4.703, 10.453], [-13.309, 11.761, 10.474], [-9.983, 11.762, 10.446], [-6.645, 7.047, 10.47], [-9.971, 7.047, 10.443], [-3.325, 7.053, 10.482], [-0.001, 2.348, 10.484], [-3.326, 2.349, 10.481], [-11.633, 11.771, 11.957], [-11.639, 7.055, 11.919], [-4.989, 7.03, 11.987], [-8.32, 7.042, 11.951], [-1.662, 7.048, 11.997], [-14.965, 11.774, 11.991], [-1.666, 2.351, 12.0], [-11.596, 9.404, 11.938], [-8.339, 9.406, 11.942], [-4.988, 4.706, 11.997], [-8.333, 4.709, 11.99], [-1.66, 4.701, 12.001], [-14.938, 9.397, 11.999], [1.668, 4.698, 12.0], [-10.978, 11.72, 14.76], [-9.679, 13.983, 13.587], [-12.407, 14.057, 14.072], [-15.234, 14.102, 14.201], [-10.494, 16.381, 14.72], [-13.482, 16.49, 14.665], [-16.633, 16.437, 14.653], [-19.719, 16.433, 14.663], [-20.753, 18.888, 14.03], [-18.278, 14.094, 14.213], [-17.944, 18.817, 14.186], [-19.325, 21.255, 14.742], [-22.144, 21.238, 14.782], [-8.246, 11.718, 14.773], [-20.162, 23.627, 13.542], [-6.628, 14.099, 13.53], [-9.612, 11.85, 17.162], [-7.947, 14.156, 16.36], [-10.63, 14.428, 16.787], [-13.314, 14.734, 16.858], [-9.021, 16.81, 17.106], [-11.742, 17.152, 17.026], [-14.422, 17.517, 17.013], [-17.073, 17.888, 16.964], [-19.738, 18.223, 16.823], [-12.646, 19.797, 16.973], [-15.304, 20.174, 16.99], [-18.003, 20.513, 17.037], [-20.744, 20.815, 17.118], [-23.493, 21.074, 17.171], [-19.109, 23.208, 16.783], [-21.819, 23.449, 16.493], [-8.314, 10.861, 19.423], [-6.651, 13.212, 19.423], [-9.353, 13.506, 19.423], [-12.055, 13.8, 19.423], [-7.69, 15.858, 19.423], [-10.392, 16.152, 19.423], [-13.094, 16.446, 19.423], [-15.796, 16.74, 19.423], [-18.498, 17.033, 19.423], [-11.431, 18.797, 19.423], [-14.133, 19.091, 19.423], [-16.835, 19.385, 19.423], [-19.537, 19.679, 19.423], [-22.239, 19.973, 19.423], [-17.874, 22.03, 19.423], [-20.576, 22.324, 19.423], [-10.808, 12.82, 21.776], [-9.145, 15.172, 21.776], [-11.847, 15.466, 21.776], [-14.549, 15.76, 21.776], [-10.184, 17.817, 21.776], [-12.886, 18.111, 21.776], [-15.588, 18.405, 21.776], [-18.29, 18.699, 21.776], [-20.992, 18.993, 21.776], [-17.251, 16.054, 21.776], [-16.627, 21.05, 21.776], [-19.329, 21.344, 21.776], [-22.031, 21.638, 21.776], [-8.106, 12.526, 21.776], [-20.368, 23.99, 21.776], [-6.443, 14.878, 21.776]]}, "structure_relaxed_by_DFT": {"cell_angstrom": [[3.326, 4.703, 0.0], [-16.628, 9.406, 0.0], [0.0, 0.0, 27.276]], "elements": ["Zr", "Zr", "Zr", "Zr", "Zr", "Zr", "Zr", "C", "C", "C", "C", "C", "C", "C", "Zr", "Zr", "Zr", "Zr", "Zr", "Zr", "Zr", "C", "C", "C", "C", "C", "C", "C", "Zr", "Zr", "Zr", "Zr", "Zr", "Zr", "Zr", "C", "C", "C", "C", "C", "C", "C", "Zr", "Zr", "Zr", "Zr", "Zr", "Zr", "Zr", "C", "C", "C", "C", "C", "C", "C", "Zr", "Zr", "Zr", "Zr", "Zr", "Zr", "Zr", "C", "C", "C", "C", "C", "C", "C", "Ag", "Ag", "Ag", "Ag", "Ag", "Ag", "Ag", "Ag", "Ag", "Ag", "Ag", "Ag", "Ag", "Ag", "Ag", "Ag", "Ag", "Ag", "Ag", "Ag", "Ag", "Ag", "Ag", "Ag", "Ag", "Ag", "Ag", "Ag", "Ag", "Ag", "Ag", "Ag", "Ag", "Ag", "Ag", "Ag", "Ag", "Ag", "Ag", "Ag", "Ag", "Ag", "Ag", "Ag", "Ag", "Ag", "Ag", "Ag", "Ag", "Ag", "Ag", "Ag", "Ag", "Ag", "Ag", "Ag", "Ag", "Ag", "Ag", "Ag", "Ag", "Ag", "Ag", "Ag"], "positions_angstrom": [[-11.637, 11.759, 5.546], [-11.637, 7.056, 5.546], [-4.986, 7.056, 5.546], [-8.311, 7.056, 5.546], [-1.66, 7.056, 5.546], [-14.962, 11.759, 5.546], [-1.66, 2.353, 5.546], [-11.64, 9.406, 5.5], [-8.315, 9.406, 5.5], [-4.989, 4.703, 5.5], [-4.989, 9.406, 5.5], [-1.664, 4.703, 5.5], [-14.966, 9.406, 5.5], [1.662, 4.703, 5.5], [-13.301, 9.407, 7.051], [-9.976, 9.407, 7.051], [-6.65, 4.704, 7.051], [-6.65, 9.407, 7.051], [-3.324, 4.704, 7.051], [-16.626, 9.407, 7.051], [0.001, 4.704, 7.051], [-13.301, 11.759, 7.003], [-9.975, 11.759, 7.003], [-6.65, 7.056, 7.003], [-9.975, 7.056, 7.003], [-3.324, 7.056, 7.003], [0.001, 2.353, 7.003], [-3.324, 2.353, 7.003], [-11.639, 11.758, 8.739], [-11.639, 7.054, 8.739], [-4.988, 7.054, 8.739], [-8.314, 7.054, 8.739], [-1.663, 7.054, 8.739], [1.663, 2.352, 8.739], [-1.663, 2.352, 8.739], [-11.639, 9.406, 8.739], [-8.314, 9.406, 8.739], [-4.988, 4.703, 8.739], [-8.314, 4.703, 8.739], [-1.663, 4.703, 8.739], [-14.965, 9.406, 8.739], [1.663, 4.703, 8.739], [-13.3, 9.416, 10.395], [-9.974, 9.407, 10.38], [-6.646, 4.693, 10.414], [-6.647, 9.397, 10.391], [-3.321, 4.698, 10.402], [0.001, 0.01, 10.413], [0.001, 4.706, 10.402], [-13.303, 11.763, 10.459], [-9.977, 11.762, 10.435], [-6.645, 7.05, 10.458], [-9.97, 7.05, 10.434], [-3.322, 7.054, 10.47], [0.002, 2.351, 10.471], [-3.323, 2.352, 10.469], [-11.633, 11.77, 11.951], [-11.635, 7.056, 11.92], [-4.982, 7.028, 11.979], [-8.313, 7.042, 11.948], [-1.657, 7.045, 11.986], [-14.963, 11.783, 11.982], [-1.662, 2.357, 11.987], [-11.608, 9.409, 11.934], [-8.332, 9.404, 11.938], [-4.979, 4.707, 11.995], [-8.322, 4.708, 11.992], [-1.659, 4.702, 11.99], [-14.944, 9.401, 11.995], [1.659, 4.698, 11.994], [-11.0, 11.687, 14.728], [-9.675, 13.964, 13.604], [-12.408, 14.038, 14.072], [-15.233, 14.094, 14.195], [-10.506, 16.349, 14.679], [-13.482, 16.474, 14.613], [-16.626, 16.44, 14.601], [-19.716, 16.448, 14.619], [-20.761, 18.905, 14.052], [-18.276, 14.094, 14.2], [-17.95, 18.82, 14.187], [-19.312, 21.284, 14.697], [-22.123, 21.293, 14.749], [-8.248, 11.709, 14.752], [-20.164, 23.645, 13.552], [-6.631, 14.107, 13.522], [-9.622, 11.871, 17.101], [-7.947, 14.169, 16.422], [-10.628, 14.466, 16.82], [-13.313, 14.767, 16.841], [-9.023, 16.848, 17.043], [-11.74, 17.184, 16.958], [-14.426, 17.523, 16.939], [-17.085, 17.861, 16.917], [-19.757, 18.172, 16.84], [-12.649, 19.81, 16.921], [-15.317, 20.153, 16.926], [-18.022, 20.472, 16.97], [-20.751, 20.776, 17.05], [-23.495, 21.058, 17.107], [-19.127, 23.169, 16.808], [-21.839, 23.432, 16.623], [-8.319, 10.866, 19.328], [-6.656, 13.218, 19.328], [-9.358, 13.512, 19.328], [-12.06, 13.806, 19.328], [-7.695, 15.863, 19.328], [-10.397, 16.157, 19.328], [-13.099, 16.451, 19.328], [-15.801, 16.745, 19.328], [-18.503, 17.039, 19.328], [-11.436, 18.802, 19.328], [-14.138, 19.096, 19.328], [-16.84, 19.39, 19.328], [-19.542, 19.684, 19.328], [-22.244, 19.978, 19.328], [-17.88, 22.036, 19.328], [-20.582, 22.33, 19.328], [-10.813, 12.826, 21.681], [-9.15, 15.177, 21.681], [-11.852, 15.471, 21.681], [-14.554, 15.765, 21.681], [-10.189, 17.823, 21.681], [-12.891, 18.117, 21.681], [-15.593, 18.411, 21.681], [-18.295, 18.704, 21.681], [-20.997, 18.998, 21.681], [-17.256, 16.059, 21.681], [-16.632, 21.056, 21.681], [-19.334, 21.35, 21.681], [-22.036, 21.644, 21.681], [-8.111, 12.532, 21.681], [-20.374, 23.995, 21.681], [-6.448, 14.883, 21.681]]}, "notes_on_the_results": {"warnings": ["The first layer's atoms have moved sideways against one another by 0.9 Å in rms, so that layer has turned or rearranged under the rest of the film, and the results are for that structure.", "The film wasn't laid on the reconstruction whose surface energy is given, but on a costlier one. On the lower one its height, its structure and any barrier could differ a good deal."], "why_null": "Values of work_of_adhesion_J_per_m2, work_to_part_J_per_m2, work_to_part_before_sides_relax_J_per_m2, work_to_part_by_PET_MAD_J_per_m2, given_back_as_sides_relax_J_per_m2 and contact_angle_degrees that aren't known to be sound are left out."}, "run_times": ["search of a film's placings with PET-MAD (134 atoms): 191 s on 16 vCPUs (Intel Xeon).", "r²SCAN+rVV10 relaxation of a slab, 5 runs (64 to 134 atoms): 35 to 1,552 s each on 16 vCPUs (AMD EPYC)."]}